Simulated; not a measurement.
{"formula": "NiSi", "space_group": "Pmmn", "property": "Seebeck coefficient against doping and temperature", "of": {"carriers": "electrons"}, "method": {"name": "Boltzmann equation at a constant relaxation time, on HSE06's bands with spin–orbit coupling, as our own script fitted them to its levels and r²SCAN's", "program": "The DFT code and BoltzTraP2 26.3.1", "known_error": "In our tests on five undoped semimetals at 300 K, it had the wrong sign in two, and missed the measured coefficients by 8 to 79 μV/K, while it gave another, Fe₂VAl, a false gap of about 1 eV. In later tests with the DFT code on ScAs and WSi₂, whose bands overlap by over 1 eV, it had the right signs, and missed their small coefficients by up to 7 μV/K. Our only test on a doped crystal whose bands overlap by over 0.1 eV in r²SCAN was Cu₃SbSe₄, which is really a semiconductor, and there it missed measured coefficients by up to 370 μV/K."}, "notes": ["Each mass is that of one parabolic band with as many electrons and the same conductivity or Seebeck coefficient. Those are of the electrons alone, and count the undoped crystal's own among them.", "The values without an axis are for grains of all orientations side by side.", "While one sign of carrier conducts, the coefficient depends on how the relaxation time changes with energy, and not on its length. The second set of values has scattering in proportion to the density of states, which in doped crystals missed measurements by more, nearly always falling short, and sometimes had the wrong sign. Among undoped semimetals it had the measured sign in CoSi, NbP, NbAs, TaAs and ScAs, but on r²SCAN's bands not in Fe₂VAl.", "Doping only moves the Fermi level in the static crystal's bands, which is crude at 10²¹ per cm³. Phonon drag and polarons are left out, and whether the crystal can be so doped or so heated isn't calculated.", "The remaining notes are on the crystal's structure and ground state.", "The measured crystal that matches it was made under high pressure, and may be only metastable at normal pressure.", "A real form can lie above another if it is made at high pressure or temperature. DFT can also misrank two forms, as r²SCAN puts rutile above anatase, and hcp Co above bcc."], "caution": "Some of these results are doubtful; see the notes after them.", "values": {"seebeck_coefficient_microvolt_per_K": null}, "structure": {"origin_choice": 2, "cell": {"a": 2.963, "b": 3.272, "c": 4.669}, "sites": [["Ni", "2a", 0.25, 0.25, 0.1569], ["Si", "2a", 0.25, 0.25, 0.6566]], "relaxed_in": "r²SCAN", "starting_structure": "a measured one from the Crystallography Open Database"}, "ground_state": {"method": "r²SCAN", "program": "dft", "energy_above_hull_meV_per_atom": 61, "magnetic_order": "none"}, "notes_on_the_results": {"notes": ["The fit to HSE06's levels misses by more than our check allows. The interpolation misses further points by about 30 meV and puts a band edge 46 meV beyond every calculated level, which is more than our check allows. So the figures are only a guide, and aren't counted as this crystal's values.", "The bands are r²SCAN's, corrected by a fit to HSE06's own levels at 120 k-points. Near the edges the fit misses a point that is left out of it by about 78 meV, on average.", "The bands have an overlap of 2.87 eV, against an overlap of 2.26 eV in r²SCAN with spin–orbit coupling. A narrow gap or an overlap can change much with the method, and these results with it.", "Within 0.3 eV of their bottom, the conduction bands have minima at the zone-boundary point k = (0.5, 0.5, 0.5) (one valley, shared by 2 bands) and at a point near k = (0.21, 0.13, 0) (4 valleys, 0.14 eV higher). Here k is in the reciprocal axes of the conventional cell. Valleys with a barrier of under 15 meV between them count as one.", "BoltzTraP2 interpolated the bands from 674 k-points that symmetry leaves distinct, and misses further points in and around the overlap by about 30 meV.", "If the real crystal has a gap, even HSE06 may leave it too narrow or closed, since the structure was relaxed without one, which can move the bonds that set it.", "The undoped crystal's own electrons and holes change the coefficient by 10 μV/K or more up to 10²¹ per cm³ at 300 K, up to 10²¹ at 600 K and up to 10²¹ at 900 K, and the second set's often at heavier doping and lower temperature too. Those values hang on the overlap, and on giving electrons and holes the same relaxation time.", "The undoped values hang on the overlap, and the coefficient above all on the assumption that electrons and holes have the same relaxation time.", "The highest power factor is sought among the dopings of 10¹⁷ to 10²¹ per cm³ that give the coefficient the carriers' own sign, and leave the Fermi level within 0.5 eV of the overlap. At 300 and 600 K it is still rising at one of those limits. At 300, 600 and 900 K its coefficient is under 100 μV/K in size, so the carriers' own conduction of heat would leave a poor thermoelectric.", "The remaining notes are on the crystal's structure and ground state.", "The crystal lies 61 meV per atom above another structure of this formula, a measured one (COD 2300558) in space group Pnma."]}, "run_times": {"this_property": ["r²SCAN+SOC single point with band energies, 8 runs (4 atoms, 1,080 k-points): from 7 s (bands at 109 k-points) to 13 s (bands at 150 k-points) on 16 vCPUs (AMD EPYC), summing to 83 s.", "Gaussian-process model of a hybrid's correction to the bands, 5 runs: 2 s each on 4 vCPUs (AMD EPYC), summing to 10 s.", "HSE06+SOC single point with band energies, 4 runs (4 atoms, 245 k-points, light settings): from 3.2 min (bands at 17 k-points) to 6.3 min (bands at 21 k-points) on 16 vCPUs (AMD EPYC), summing to 20 min.", "BoltzTraP2, band interpolation and Boltzmann transport (4 atoms, 6 bands, 674 irreducible k-points): 14 s on 4 vCPUs (AMD EPYC).", "BoltzTraP2, band interpolation and search for valleys (4 atoms, 6 bands, 674 irreducible k-points): 11 s on 4 vCPUs (AMD EPYC).", "Together these used 5.8 vCPU-hours."]}}